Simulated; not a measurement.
{"formula": "C30H38O6", "space_group": "P-1", "property": "Bader charges", "method": {"name": "r²SCAN+rVV10, with Bader's analysis of the density", "program": "our DFT code", "known_error": "In our tests on over 100 crystals, our DFT code's and VASP's mean charges of an element differed by 0.01 e in the median, and by about 0.3 e at most, in perchlorates, where our DFT code's match a calculation with all the electrons."}, "notes": ["Sites are numbered by element in the order of the structure's list, and are given only where an element's atoms differ by 0.05 e or more.", "A Bader charge is not an oxidation state: in a salt it's usually smaller, and in an alloy it also counts how the atoms share the space.", "Our own script averages the atoms' charges, and gives any maximum of the density on a bond between two like atoms of a non-metal or metalloid to those atoms.", "The remaining notes are on the crystal's structure and ground state.", "In a crystal of molecules, the gap in r²SCAN+rVV10 was typically 35 to 45% narrower than by G₀W₀ in our tests."], "values": {"mean_charges_e": {"C": 0.17, "H": 0.06, "O": -1.19}, "charges_of_unlike_sites_e": {"C1": 0.64, "C2": 0.0, "C3": -0.04, "C4": -0.02, "C5": 0.86, "C6": 0.03, "C7": -0.02, "C8": 0.02, "C9": 0.45, "C10": 0.54, "C11": -0.02, "C12": 0.03, "C13": 0.04, "C14": -0.02, "C15": -0.01, "H1": 0.08, "H2": 0.06, "H3": -0.03, "H4": -0.02, "H5": 0.06, "H6": 0.04, "H7": 0.65, "H8": 0.01, "H9": 0.02, "H10": -0.01, "H11": -0.02, "H12": 0.02, "H13": -0.02, "H14": 0.01, "H15": 0.12, "H16": 0.01, "H17": 0.0, "H18": 0.01, "H19": 0.07, "O1": -1.21, "O2": -1.2, "O3": -1.16}, "mean_basin_volumes_Å3": {"C": 9.1, "H": 6.5, "O": 15.8}}, "structure": {"cell": {"a": 7.806, "b": 8.133, "c": 10.936, "alpha": 92.77, "beta": 112.13, "gamma": 94.59}, "sites": [["C", "2i", 0.0612, 0.0699, 0.4939], ["C", "2i", 0.0872, 0.2194, 0.5653], ["C", "2i", 0.1446, 0.5567, 0.7023], ["C", "2i", 0.1775, 0.7125, 0.7688], ["C", "2i", 0.2046, 0.3523, 0.5468], ["C", "2i", 0.2238, 0.5352, 0.1789], ["C", "2i", 0.2342, 0.5165, 0.6174], ["C", "2i", 0.2359, 0.2823, 0.037], ["C", "2i", 0.2535, 0.0362, 0.8951], ["C", "2i", 0.3032, 0.832, 0.7507], ["C", "2i", 0.295, 0.7164, 0.2253], ["C", "2i", 0.3084, 0.4625, 0.0864], ["C", "2i", 0.3229, 0.2149, 0.9442], ["C", "2i", 0.3573, 0.6389, 0.5986], ["C", "2i", 0.3919, 0.7941, 0.6642], ["H", "2i", 0.0147, 0.2331, 0.6311], ["H", "2i", 0.0447, 0.4669, 0.7161], ["H", "2i", 0.0719, 0.5224, 0.127], ["H", "2i", 0.0839, 0.2708, 0.9857], ["H", "2i", 0.1039, 0.7403, 0.8324], ["H", "2i", 0.103, 0.0206, 0.8377], ["H", "2i", 0.2188, 0.1555, 0.4167], ["H", "2i", 0.2358, 0.7672, 0.2932], ["H", "2i", 0.2532, 0.4623, 0.2649], ["H", "2i", 0.2654, 0.2074, 0.122], ["H", "2i", 0.2618, 0.7931, 0.1414], ["H", "2i", 0.2854, 0.9579, 0.9782], ["H", "2i", 0.2812, 0.5365, 0.001], ["H", "2i", 0.2936, 0.2889, 0.859], ["H", "2i", 0.427, 0.6098, 0.5327], ["H", "2i", 0.4462, 0.7319, 0.2768], ["H", "2i", 0.46, 0.4723, 0.1375], ["H", "2i", 0.4743, 0.2265, 0.9952], ["H", "2i", 0.486, 0.8899, 0.65], ["O", "2i", 0.1424, 0.0423, 0.4098], ["O", "2i", 0.2855, 0.3277, 0.4677], ["O", "2i", 0.3474, 0.9861, 0.8113]], "relaxed_in": "r²SCAN+rVV10", "starting_structure": "a measured one from the Crystallography Open Database"}, "ground_state": {"method": "r²SCAN+rVV10", "program": "our DFT code", "energy_above_hull_meV_per_atom": 146, "magnetic_order": "none"}, "notes_on_the_results": {"notes": ["The basins leave out 3% of the cell, where the density is under 0.001 electrons per bohr³.", "The remaining notes are on the crystal's structure and ground state.", "Its volume ends 6% smaller than in the measured structure from which it began. The calculation leaves out thermal and zero-point expansion."]}, "run_times": {"this_property": ["Our DFT code, r²SCAN+rVV10 single point with Bader charges (74 atoms, 72 k-points): 36 s on 16 vCPUs (AMD EPYC)."]}}